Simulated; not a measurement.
{"formula": "AlTiN2", "space_group": "P4/mmm", "property": "thermal expansion", "method": {"name": "the quasi-harmonic approximation to first order (Grüneisen's relation), by finite displacements in r²SCAN", "program": "The DFT code for the forces and stresses, with our own scripts for the phonons and their sums", "known_error": "In our test of r²SCAN on 24 metals, mostly elements, the mean coefficient near 300 K was typically 10% from the measured one, and nine in ten were within 27%, while along an axis r²SCAN and PBEsol differed by up to 7 × 10⁻⁶/K in seven metals, and by 17 in a layered one."}, "notes": ["The phonons are frozen waves at 4 special wavevectors, in supercells of up to 16 atoms, with the crystal pulled and pushed by up to 0.8%.", "The modes and the stiffness are kept as at 0 K, so above 300 K a real crystal's coefficient usually rises further than these do.", "The full quasi-harmonic approximation, which lets the crystal soften as it swells and here, as a simplification, takes each frequency as a straight line in the strain, is no surer than the first order.", "In our test, a finer set of wavevectors typically moved the Grüneisen parameter of a group of modes by under 0.1, but by up to 0.4, and its mean frequency by up to 6%.", "The listed modes are at the volume of 0 K, and their Grüneisen parameters are for pressure from all sides. A single mode's is less sure than a group's, above all at a low frequency.", "In a metal the axes are much less sure than their mean.", "Left out are defects, melting and other changes of phase, and any anharmonicity beyond the modes' shift with strain.", "A mean coefficient is over the directions, and at one temperature unless a range is named. The bulk moduli are Reuss's bound. Those at 0 and 300 K are the static lattice's at those temperatures' volumes, so they have only the softening that comes from swelling. The modes are grouped by frequency, and their Grüneisen parameters are weighted by heat capacity. Those, the thermal pressures and any compliances are at the volume of 0 K with zero-point motion, and the mean coefficient is the thermal pressure over three times the modulus there.", "Wavevectors q are in the reciprocal axes of the conventional cell."], "caution": "The crystal's structure or ground state is in some doubt; see the notes after the results.", "structure": {"cell": {"a": 2.927, "c": 4.204}, "sites": [["Al", "1a", 0, 0, 0], ["Ti", "1d", 0.5, 0.5, 0.5], ["N", "1b", 0, 0, 0.5], ["N", "1c", 0.5, 0.5, 0]], "relaxed_in": "r²SCAN", "starting_structure": "an ordered model of a disordered alloy, made by putting other elements into a structure from the Materials Project or the Crystallography Open Database and relaxing it with the learned potential PET-OMat"}, "values": {"mean_linear_expansion_at_300_K_1e-6_per_K": 8.0, "expansion_by_axis_at_300_K_1e-6_per_K": {"a": 7.4, "b": 7.4, "c": 9.3}, "thermal_pressure_by_axis_at_300_K_MPa_per_K": {"a": 6.4, "b": 6.4, "c": 6.4}, "compliances_at_0_K_per_TPa": {"S11 + S12": 1.87, "S13": -0.73, "S33": 2.91}, "mean_linear_expansion_by_temperature_1e-6_per_K": {"100 K": 2.2, "200 K": 5.9, "300 K": 8.0, "400 K": 9.1, "500 K": 9.7, "700 K": 10.3, "1000 K": 10.7, "1300 K": 10.9}, "mean_linear_expansion_from_300_to_1000_K_1e-6_per_K": 9.9, "fully_quasi_harmonic_expansion_at_300_K_1e-6_per_K": 8.3, "electrons_part_of_expansion_1e-6_per_K": 0.1, "mean_gruneisen_parameter_at_300_K": 1.96, "mean_frequency_by_half_of_the_modes_cm-1": {"lower": 281, "upper": 561}, "gruneisen_parameter_by_half_of_the_modes": {"lower": 2.2, "upper": 1.7}, "part_of_mean_expansion_by_half_of_the_modes_1e-6_per_K": {"lower": 5.2, "upper": 2.7}, "thermal_pressure_at_300_K_MPa_per_K": 6.4, "zero_point_swelling_percent_of_volume": 0.91, "volume_at_300_K_Å3_per_atom": 9.12, "density_at_300_K_g_per_cm3": 4.68, "static_bulk_modulus_GPa": 277, "bulk_modulus_at_0_K_GPa": 268, "bulk_modulus_at_300_K_GPa": 265, "heat_capacity_at_constant_pressure_at_300_K_J_per_K_mol_atoms": 18.2, "specific_heat_at_300_K_J_per_g_K": 0.707, "electrons_part_of_heat_capacity_J_per_K_mol_atoms": 0.2, "calculated_wavevectors": [{"at": "q = (1/4, 0, 0)", "percent_of_zone": 25.0, "modes_as_cm-1_and_gruneisen_parameter": [[152, 2.8], [177, 0.77], [271, 1.42], [276, 2.24], [326, 3.21], [377, 1.28], [424, 2.21], [424, 1.93], [569, 1.43], [598, 1.84], [618, 1.67], [632, 1.6]]}, {"at": "q = (1/4, 0, 1/2)", "percent_of_zone": 25.0, "modes_as_cm-1_and_gruneisen_parameter": [[195, 3.31], [211, 2.96], [237, 1.5], [241, 2.07], [343, 2.89], [389, 1.37], [409, 2.42], [423, 1.04], [609, 1.81], [617, 1.26], [621, 1.7], [658, 1.63]]}, {"at": "q = (1/2, 1/4, 0)", "percent_of_zone": 25.0, "modes_as_cm-1_and_gruneisen_parameter": [[238, 1.87], [260, 1.73], [279, 3.26], [288, 0.9], [328, 2.05], [393, 2.15], [418, 1.87], [507, 1.29], [579, 1.42], [585, 2.13], [630, 1.49], [656, 1.45]]}, {"at": "q = (1/2, 1/4, 1/2)", "percent_of_zone": 25.0, "modes_as_cm-1_and_gruneisen_parameter": [[204, 3.27], [244, 2.6], [263, 1.71], [301, 2.67], [360, 2.1], [387, 1.38], [437, 2.06], [515, 1.02], [609, 1.27], [620, 1.79], [631, 1.64], [677, 1.54]]}]}, "ground_state": {"method": "r²SCAN", "program": "dft", "energy_above_hull_meV_per_atom": 267, "magnetic_order": "none"}, "notes_on_the_results": {"notes": ["The wavevectors were chosen by the learned potentials PET-OMAD and PET-MAD, which give 3.4 and 7.0 × 10⁻⁶/K for the mean coefficient, on structures that the potentials relaxed and DFT didn't. In our tests such a set typically missed a denser one's mean coefficient by 1%, and one time in ten by 4%, and an axis by three times as much.", "No mode at these wavevectors has a negative Grüneisen parameter.", "In DFT the crystal has no imaginary mode at the wavevectors that were calculated for these numbers, near the volume that zero-point motion gives it. The electrons are smeared by 0.25 eV, which can hide an instability that comes from states near the Fermi level. The crystal is stable throughout the zone in the learned potentials PET-OMAD, PET-MAD and PET-OMat, on structures that the potentials relaxed and DFT didn't.", "A separate calculation of its harmonic spectrum, by frozen waves, found no imaginary mode at its own wavevectors.", "The remaining notes are on the crystal's structure and ground state.", "Another structure of this formula, one from the Materials Project in space group R-3m, lies 50 meV per atom below the crystal."]}, "run_times": {"this_property": ["The learned potential PET-OMAD, relaxation, and quasi-harmonic phonons in supercells (4-atom unit cell): 57 s on 4 vCPUs (Intel Xeon).", "The learned potential PET-MAD, relaxation, and quasi-harmonic phonons in supercells (4-atom unit cell): 71 s on 4 vCPUs (Intel Xeon).", "The learned potential PET-OMat, relaxation, and quasi-harmonic phonons in supercells (4-atom unit cell): 55 s on 4 vCPUs (Intel Xeon).", "r²SCAN single point, 10 runs (4 atoms, 3,600 k-points): 9 to 14 s each on 4 vCPUs (AMD EPYC), summing to 1.9 min.", "r²SCAN single point, 36 runs (16 atoms): from 11 s (192 k-points) to 20 s (210 k-points) on 16 vCPUs (AMD EPYC), summing to 9.3 min.", "Together these used 2.8 vCPU-hours."]}}